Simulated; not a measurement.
{"step": "MoO2(acac)2* → MoO2(CH3C(O)CHC(CH2)O)(acac)* + H*", "covered_by": "CO*, 9 in the cell, or 5.4 a nm²", "abbreviations": {"acac": "acetylacetonate, C5H7O2"}, "face": "Mo(321)", "about": "Part of a network of reactions for the thermal atomic layer deposition of Mo on itself. The slab was cut from the crystal at rev-vdW-DF2's lattice (a = 3.149 Å), and is 8.2 Å thick, with its lowest 45% of atoms held. It has narrow (110) terraces, between close-packed steps. In rev-vdW-DF2's tests of this slab with Cl, CO and an adatom, a finer k-mesh than the energies' moved an energy of adsorption by up to 0.02 eV (0.9%), a wider cell (where the site was the same) by 0.010 eV (0.5%), and more held layers by 0.007 eV (0.4%), where the percentages are of those energies' mean size.", "method": "Plane-wave PAW DFT in our DFT code. rev-vdW-DF2 made the structures and vibrations, from starts that learned potentials proposed, and r²SCAN+rVV10, optB88-vdW and RPBE are single points on those structures. optB88-vdW is close kin to rev-vdW-DF2, so their agreement shows little. RPBE has no dispersion, so it binds large fragments too weakly, to the slab and to each other. A star marks what is adsorbed. Energies are electronic, with no zero-point energy unless they say so. PET-MAD ran with D3 dispersion. The slab is Mo99, with its lowest 45 atoms held, in a cell of 1.67 nm² by 27.5 Å, with a dipole correction. Its k-mesh is 2×2 shifted for structures and 2×2 shifted for energies, which are extrapolated from a Gaussian smearing of 0.2 eV. Each energy had a search for lower electronic states. rev-vdW-DF2's also tested for a magnet, and the other methods have spin only where it found one. In a bond or a structure the slab's atoms are marked (s) and the layer's (l), and z is from the slab's highest atom under the layer alone. Atoms count as bonded within 1.22 times the sum of their covalent radii plus 0.1 Å, and hollows of different stacking aren't told apart. Wavenumbers are with the slab held still, so by the reduced mass the stretch of a bond to one of its atoms is too low, by up to about half where that atom is much the lighter. The layer is held still too, so the stretch of a heavy atom's bond to one of its light atoms can be several times too low. The layer's copies are spectators, and whatever the equation names is added to them. Every structure has that same count, which stay whole on the slab but are arranged anew, and its energy is taken against the layer alone, as its own search arranged it, which needn't be the lowest way. What is added can squeeze the spectators into the rest of a small cell, which can cost more than on a wide face at this coverage. Only a metal atom that is added, bare or in a complex, may bond to spectators, and not if one of its ligands is their like. Any other bond to one counts as another species, and so as another step. Whether such a layer would form, or last at a process's temperature, isn't tested here. Each reactant and product is at its lowest found, in a cell of its own with the whole layer. But MoO2(acac)2* was sought by landing the free molecule, so a lower form may lie behind a barrier. A path may pass through such a form, and the values still count from the given one.", "the_layer_alone_in_rev-vdW-DF2": {"copies_by_their_bonds": {"C to 4 Mo; O to 1 Mo": 4, "C to 3 Mo; O to 2 Mo": 4, "C to 4 Mo; O to 2 Mo": 1}}, "search": "The learned potential PET-MAD began 18 scans and 40 guesses with the bonds half made, tried tops in 112 further arrangements of the spectators, and refined the lowest. A further search put DFT's top on the clean face among the spectators. DFT tried only the lowest few paths, and a lower one may exist. Moves between sites, of the spectators too, are taken to be faster than the step.", "known_errors": ["Against 15 barriers of small molecules on Ru, Rh, Ir and NiAl, derived from measurements (three are those of functionals that match molecular beams, one of them RPBE), the mean absolute error was 0.41 eV (46% of the mean size) in rev-vdW-DF2, 0.50 (55%) in r²SCAN+rVV10, 0.35 (39%) in optB88-vdW and 0.16 (18%) in RPBE. On average rev-vdW-DF2 put the 7 from the gas 0.56 eV (77%) too low, the 5 splittings on the surface 0.29 eV (31%) too low and the 3 recombinations 0.28 eV (22%) too high. In rev-vdW-DF2, 29 differences between them of over 0.2 eV (0.87 on average) were 58% off, and 86% had the right sign. So rev-vdW-DF2 missed our pass mark (0.2 eV and 25%, with differences under 50% off and 85% right in sign). RPBE met it. Trends between faces are barely tested. No measured case had a halogen, a precursor or a large ligand, or was on Mo or a silicide.", "In all 26 whole reactions that were checked against tabulated enthalpies (of metal halides, carbonyls and RuO₄), all four methods put the way from the gaseous precursor to the film too far uphill, by a mean 1.6 to 1.9 eV a molecule (47% to 57% of the mean size). Their spread doesn't show this error, and how it's shared among the steps is unknown.", "That check is of clean faces. Among spectators only two values were checked, water's binding among O on Ru and CO's barrier to burning among O on Rh (with 0.44 of a layer, against the measured 0.5), and the mean absolute error was 0.18 eV (20% of the mean size) in rev-vdW-DF2, 0.33 (37%) in r²SCAN+rVV10, 0.18 (21%) in optB88-vdW and 0.27 (30%) in RPBE. These are too few for a pass.", "A lower arrangement may exist. A fragment that is no step's reactant has seldom had such a start.", "Of 161 random states and tops on covered faces, a search twice as long from another seed found one lower by over 0.1 eV for 29 (18%), by 1.12 eV at most, and only a higher one for 25. It found one for 1 of the 2 that had none.", "In 14 random cases with no spin in the narrower cells, VASP's r²SCAN+rVV10 gave the saddles' heights over their two ends within 0.008 eV of this program's on average (1.0% of their mean size), and 0.04 eV at worst."], "outcome": "The top is a saddle that was converged on DFT's forces, with a negative curvature along its mode. DFT relaxations from its two sides gave the structures before and after it. Those could stop at 0.05 eV/Å, so either may be a shelf and no true minimum.", "top_above_the_reactants_eV": {"covered": {"rev-vdW-DF2": 0.93, "r²SCAN+rVV10": 1.0, "optB88-vdW": 0.98, "RPBE": 1.09, "range": "0.16 eV, 16% of their mean size (0.07 eV without RPBE)"}, "clean": {"rev-vdW-DF2": 0.59, "r²SCAN+rVV10": 0.5, "optB88-vdW": 0.62, "RPBE": 0.42}}, "top_above_the_free_molecule_eV": {"covered": {"rev-vdW-DF2": -4.02, "r²SCAN+rVV10": -4.46, "optB88-vdW": -4.07, "RPBE": -0.09, "range": "4.37 eV, 138% of their mean size (0.44 eV without RPBE)", "signs": "agree"}, "clean": {"rev-vdW-DF2": -6.58, "r²SCAN+rVV10": -7.5, "optB88-vdW": -6.35, "RPBE": -3.12}}, "rise_of_the_top_from_the_clean_face_eV": {"rev-vdW-DF2": 2.57, "r²SCAN+rVV10": 3.04, "optB88-vdW": 2.29, "RPBE": 3.04, "range": "0.75 eV, 27% of their mean size (0.75 eV without RPBE)", "signs": "agree"}, "entrance": "PET-MAD pressed the molecule through the layer onto the slab and lifted it off in several ways, and DFT relaxed only the highest point of the lowest one or two, with the height of its centre held and springs that keep its bonds from stretching far, which can raise it. A point whose layer then moved by over 0.8 Å is passed over, so the easiest way in may be lower. It lay 3.3 Å from the slab, and at -0.83 eV against the free molecule in rev-vdW-DF2. So no clear barrier over the gas was seen, but the potential may hide one further in. In rev-vdW-DF2 it takes 0.7 eV/Å to hold it there, so it's on a steep slope, and the top lies elsewhere. The layer moved by up to 0.3 Å in that relaxation, so a point further in may lie higher.", "rates": {"about": "By transition-state theory, at kT/h over the highest in free energy of the top and the two sides, with no tunnelling, diffusion or count of equivalent paths. Where two fragments meet, a constant is per site, and is to be multiplied by both coverages. The adsorbate's atoms vibrate harmonically on a rigid slab, with imaginary modes and those under 50 cm⁻¹ raised to that, which understates the entropy of what is loosely bound. They leave out the layer's own vibrations and the entropy of its arrangements. The products apart have no energy here, so no rise to them is counted.", "°C": [200, 300, 400], "forward": {"rev-vdW-DF2_zero_point_change_to_the_top_eV": -0.04, "rev-vdW-DF2_prefactor_over_the_top_at_300_°C_per_s": "6.7e+12", "log10_rate_constant_per_s": {"rev-vdW-DF2": [3.4, 5.0, 6.2], "r²SCAN+rVV10": [2.6, 4.4, 5.7], "optB88-vdW": [2.9, 4.6, 5.9], "RPBE": [1.7, 3.7, 5.1], "range": [1.7, 1.3, 1.1], "range_without_RPBE": [0.8, 0.6, 0.5]}}, "from_the_gas": {"about": "Of an ideal gas that is trapped at every collision, and then either leaves or takes this step, on 15 sites a nm². It assumes a free way to where the path begins, which may be a ready hole in the layer, so the real chance may be orders of magnitude lower.", "collisions_per_site_and_s_at_10_Pa": [4500.0, 4100.0, 3700.0], "log10_chance_per_collision_if_the_way_in_is_free": {"rev-vdW-DF2": [0.0, 0.0, 0.0], "r²SCAN+rVV10": [0.0, 0.0, 0.0], "optB88-vdW": [0.0, 0.0, 0.0], "RPBE": [-7.9, -8.2, -8.4], "range": [7.9, 8.2, 8.4], "range_without_RPBE": [0.0, 0.0, 0.0]}}}, "in_rev-vdW-DF2": {"apart": {"MoO2(acac)2*": "Mo to 6 Mo; O to 2 Mo (×3); C to 1 Mo; C to 3 Mo; H to 1 Mo; C to 2 Mo; O to 3 Mo"}, "along_the_path": {"before": {"eV_against_the_top_on_the_structures_mesh": -0.78, "parting_C11–H14_Å": 1.12, "bonded": "Mo to 3 Mo; C to 2 Mo; O to 1 Mo (×2); C to 1 Mo; O to 3 Mo"}, "top": {"eV_against_the_top_on_the_structures_mesh": 0.0, "parting_C11–H14_Å": 1.62, "bonded": "Mo to 3 Mo; C to 2 Mo; O to 1 Mo (×3); C to 1 Mo (×2); H to 2 Mo; O to 3 Mo"}, "after": {"eV_against_the_top_on_the_structures_mesh": -0.22, "parting_C11–H14_Å": 2.29, "bonded": "Mo to 3 Mo; C to 2 Mo; O to 1 Mo (×2); C to 1 Mo (×2); H to 3 Mo; O to 3 Mo"}}, "at_the_top": {"bonds_to_the_slab_Å": {"Mo1–Mo(s)": [2.78, 2.84, 3.11], "C6–Mo(s)": [2.39, 2.49], "O7–Mo(s)": [2.02], "C8–Mo(s)": [2.45], "C11–Mo(s)": [2.57], "H14–Mo(s)": [1.85, 2.0], "O15–Mo(s)": [2.51], "O30–Mo(s)": [1.89], "O31–Mo(s)": [2.03, 2.06, 2.12]}, "own_bonds_Å": {"C2–C6": 1.51, "Mo1–O7": 2.08, "C6–O7": 1.39, "C6–C8": 1.44, "C8–C10": 1.43, "C10–C11": 1.45, "Mo1–O15": 2.18, "C10–O15": 1.32, "C16–C20": 1.5, "Mo1–O21": 2.07, "C20–O21": 1.29, "C20–C22": 1.4, "C22–C24": 1.4, "C24–C25": 1.49, "Mo1–O29": 2.09, "C24–O29": 1.29, "Mo1–O30": 1.94, "Mo1–O31": 2.0}, "bader_charge_e": -2.01, "bader_charges_e": {"Mo1": 1.92, "C2": 0.03, "C6": 0.28, "O7": -1.07, "C8": -0.16, "C10": 0.64, "C11": -0.16, "O15": -1.15, "C16": 0.02, "C20": 0.74, "O21": -1.1, "C22": -0.02, "C24": 0.74, "C25": 0.01, "O29": -1.1, "O30": -0.93, "O31": -1.11}, "work_function_eV": {"the_layer_alone": 5.38, "with_it": 4.36}, "wavenumbers_cm-1": "804i 37 54 83 89 100 103 107 127 154 157 162 165 167 204 219 226 245 246 252 270 281 293 300 309 364 378 392 413 422 435 474 491 512 529 536 561 576 607 616 633 647 665 700 760 782 793 839 912 934 943 994 1000 1003 1007 1014 1018 1022 1080 1093 1176 1206 1265 1274 1313 1341 1347 1352 1359 1407 1407 1419 1421 1423 1425 1431 1440 1519 1519 1525 2913 2932 2954 2994 2999 3010 3012 3040 3044 3059 3074 3088 3120", "to_the_nearest_spectators_Å": ["H28–O(l) 2.27", "H14–C(l) 2.38", "H14–C(l) 2.41"], "structure_Å": "Mo1 0.00 0.00 1.43; C2 4.14 -0.74 2.77; H3 5.15 -0.32 2.75; H4 4.17 -1.80 2.50; H5 3.76 -0.65 3.80; C6 3.20 0.03 1.86; O7 1.96 -0.60 1.79; C8 3.29 1.46 1.78; H9 4.18 1.92 2.22; C10 2.22 2.36 1.49; C11 2.43 3.79 1.55; H12 1.56 4.35 1.90; H13 3.34 4.04 2.11; H14 3.25 4.68 0.47; O15 1.00 1.93 1.19; C16 -0.03 0.03 5.78; H17 0.88 -0.58 5.87; H18 -0.75 -0.28 6.55; H19 0.27 1.08 5.96; C20 -0.58 -0.10 4.40; O21 0.19 0.33 3.46; C22 -1.86 -0.63 4.18; H23 -2.41 -1.02 5.03; C24 -2.54 -0.52 2.96; C25 -3.98 -0.91 2.88; H26 -4.17 -1.44 1.93; H27 -4.29 -1.54 3.72; H28 -4.61 0.00 2.87; O29 -2.04 -0.02 1.88; O30 -0.28 -1.88 1.83; O31 -0.93 1.07 0.02; Mo(s) -0.42 -0.14 -1.64; Mo(s) -0.34 -2.36 0.00; Mo(s) 2.14 -0.90 -0.19; Mo(s) 4.36 0.46 -0.19; Mo(s) 2.06 4.43 -0.91; Mo(s) 4.56 5.51 -0.79; Mo(s) -0.08 2.68 -0.94; Mo(s) -2.60 1.57 -1.02; O(l) -6.48 0.64 1.76; C(l) 5.35 3.70 -0.07; C(l) 4.50 6.72 0.75"}}, "notes": ["The two faces' tops are bound in unlike ways, so their difference includes a change of path."], "doubts": ["Some of these results are doubtful; see the notes after them."], "notes_on_the_results": {"doubts": ["In rev-vdW-DF2 1 of 5 starts of MoO2(acac)2* on the clean face didn't stay as they were. The lowest of those became MoO(acac)2* + O*, 1.25 eV above the given state, which may be short-lived.", "The top, with the layer, moves an atom of the slab by about 1.05 Å, so it doesn't simply lie on the face as that was cut."]}, "run_times": ["a search for a fragment's layers with the learned potential PET-MAD (161 atoms): 7,889 s on 16 vCPUs (Intel Xeon).", "anneals by molecular dynamics, and relaxations with a learned potential, and not DFT (117 atoms): 109 s on one shared H100.", "relaxations with a learned potential, and not DFT (117 atoms): 2 s on one shared H100.", "rev-vdW-DF2 relaxation of a slab in our DFT code, 5 runs (117 atoms): 179 to 1,000 s each on 16 vCPUs (AMD EPYC, Intel Xeon).", "rev-vdW-DF2 single point on a slab in our DFT code, with a search for lower electronic states, 4 runs (117 to 148 atoms): 89 to 2,268 s each on 16 vCPUs (AMD EPYC, Intel Xeon).", "a search for a fragment's poses with the learned potential PET-MAD (130 atoms): 2,681 s on 16 vCPUs (Intel Xeon).", "a search for a step's saddles with the learned potential PET-MAD, 3 runs (130 to 148 atoms): 1,143 to 3,558 s each on 16 vCPUs (AMD EPYC, Intel Xeon).", "a search for a fragment's poses among spectators with the learned potential PET-MAD (148 atoms): 2,023 s on 16 vCPUs (Intel Xeon).", "rev-vdW-DF2 search for a saddle and its ends in our DFT code, with the learned potential PET-MAD choosing the steps (148 atoms): 4,218 s on 16 vCPUs (AMD EPYC).", "r²SCAN+rVV10 single point on a slab in our DFT code, with a search for lower electronic states, 2 runs (117 to 148 atoms): 290 to 483 s each on 16 vCPUs (AMD EPYC, Intel Xeon).", "optB88-vdW single point on a slab in our DFT code, with a search for lower electronic states, 2 runs (117 to 148 atoms): 94 to 192 s each on 16 vCPUs (AMD EPYC, Intel Xeon).", "RPBE single point on a slab in our DFT code, with a search for lower electronic states, 2 runs (117 to 148 atoms): 81 to 119 s each on 16 vCPUs (AMD EPYC, Intel Xeon).", "rev-vdW-DF2 force constants of an adsorbate by finite differences in our DFT code, 6 runs (148 atoms): 1,166 to 2,006 s each on 16 vCPUs (AMD EPYC, Intel Xeon)."]}